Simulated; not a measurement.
{"material": "amorphous SiO₂/largely crystalline HfO₂ with an oxide layer of 75% Na and 25% Dy", "family": "dipole layers between amorphous silica and largely crystalline hafnia", "design": {"dopant": "Na", "codopant": "Dy", "share": 25}, "added_cations_1e14_per_cm2": {"Dy": 1.81, "Na": 5.44}, "method": "Learned potentials made this structure. NEP89 quenched the two films, and PET-MAD relaxed them, and then, with every mass set to 25 u, melted the middle of the stack at 5000 K, held it at 3200 K for 4.5 ps, cooled it to 1400 K in 9 ps and then to 100 K, and relaxed it. r²SCAN in our DFT code at 500 eV (PAW, Γ point, dipole correction) then relaxed it for up to 12 steps, towards 0.12 eV/Å. Atoms tagged 0 stayed where the potentials put them, and those tagged 2 moved as one body. The undoped stacks' and crystalline oxides' values were calculated beforehand in our DFT code, with the same PAW files. A threshold shift is the vacuum step of a blank, which is the same stack with a layer of HfO₂, less this stack's. The learned potential is poor for open 4f shells, so it melted Y in place of Dy, and only the DFT relaxation tells the two apart. There Dy is trivalent, with its 4f electrons held in the core, so their levels are left out of the gap.", "check_against_measurements": "This method missed its check: for six elements, differences between mean shifts were 0.32 V off, where 0.25 was allowed and predicting no change gives 0.44. That supports a large change's direction, and not its size. The other quantities are unchecked. Measured with Dy alone, in other stacks: about −0.25 V from a 1 nm cap, of which an unknown share reached the interface (Van Elshocht et al., Journal of Vacuum Science and Technology B 27, 209, 2009). No measured shift was compared for Na.", "limits": "There is no silicon channel, gate metal or fixed charge, and the layer was put at the interface by hand. The potentials have no explicit long-range electrostatics. PET-MAD's energies favour large dipoles more than r²SCAN's do, so it probably exaggerates differences between layers. The slab's free faces can set its gap. The melt's height is fixed by an assumed volume for each oxide, which the added thickness mostly repeats.", "note": "This is one small glass. Its step scatters from glass to glass by 0.6 to 1.2 V, depending on the layer, so only the mean of many is a prediction. A state's shares are as our DFT code divides it among the atoms, and another division would give other shares.", "caution": "Some of these results are doubtful; see the notes after them.", "zero_of_the_shifts": "The blank only adds HfO₂ to HfO₂, which should shift nothing, yet its vacuum step lies 0.26 ± 0.05 V from that of the stack with no layer, for an unknown cause. So the zero of these shifts is unsure by about that much, and those from the blank were mostly more negative than the measured ones.", "threshold_shift_of_all_cells_V": {"mean": -1.34, "standard_error": 0.082, "cells": 127, "mean_from_the_stack_with_no_layer": -1.087}, "r2SCAN": {"vacuum_step_hafnia_less_silica_eV": -0.115, "slab_gap_eV": 3.962, "highest_filled_state_shares": {"Si": 0.0, "O": 0.95, "Hf": 0.05, "Na": 0.0, "Dy": 0.0}, "lowest_empty_state_shares": {"Si": 0.18, "O": 0.63, "Hf": 0.02, "Na": 0.15, "Dy": 0.03}, "threshold_shift_V": -1.281, "largest_force_left_eV_per_angstrom": 0.083, "dopants": {"Dy": {"effective_coordination_number": 4.49, "oxygen_bond_angstrom": 2.195, "share_of_its_oxygens_on_Si": 0.38, "share_of_its_oxygens_on_Hf": 0.75}, "Na": {"effective_coordination_number": 3.39, "oxygen_bond_angstrom": 2.31, "share_of_its_oxygens_on_Si": 0.61, "share_of_its_oxygens_on_Hf": 0.5}}, "Si_O_Si_bridges": 43, "oxygens_on_one_Si": 9, "O_O_bonds": 0}, "structure_from_the_learned_potentials": {"cell_angstrom": [10.5, 10.5, 28.0], "elements": "Si O O Si O O O O O O O O O O Si O O O O Si O Si O Si O O O Si O O Si O Si Si O O O O O Si O O Si Si Si Si Si O O O O O O Si Si O O O Si Si Si Si O O O O O O Si Si O O O O Hf O O Hf Hf O O Hf O O O O O Hf Hf O O Hf Hf O O Hf O O O O O Hf O O O Hf Hf Hf O O Hf O O O Hf O O O O O O O O Hf O Hf Hf Hf Hf O O O O O O O O Hf Hf Hf Hf O O O Na O Na Na Na O Na Dy O O Na O Dy O", "tags": "10011111001101001000000010101101100110010001010000011001001111001111100122122122222111111222112121112121222112121222112211221121211122121222111111111111111111", "positions_angstrom": [[4.726, 5.182, 9.595], [6.033, 1.217, 6.197], [3.886, 8.082, 8.513], [5.016, 5.374, 15.105], [1.473, 0.639, 11.872], [8.913, 4.55, 11.588], [10.288, 0.38, 9.648], [3.282, 4.687, 9.623], [4.447, 2.524, 7.923], [1.002, 2.716, 5.16], [4.038, 0.332, 11.962], [7.706, 2.066, 11.214], [8.086, 0.843, 7.883], [1.556, 7.82, 9.722], [3.244, 1.565, 8.453], [6.092, 9.52, 7.729], [0.721, 6.06, 11.775], [9.304, 9.105, 7.932], [6.905, 5.936, 5.925], [1.547, 9.244, 5.764], [5.449, 5.414, 8.176], [9.769, 4.477, 8.393], [0.288, 3.91, 7.292], [2.596, 6.413, 5.887], [6.598, 10.337, 12.318], [10.462, 9.365, 5.485], [7.879, 10.08, 10.084], [6.982, 0.121, 6.899], [3.105, 7.049, 11.665], [3.764, 5.553, 16.178], [2.14, 1.703, 5.775], [10.324, 2.46, 11.193], [3.823, 7.194, 13.111], [4.805, 9.402, 8.7], [7.857, 9.764, 5.831], [8.866, 3.334, 9.168], [0.984, 8.588, 12.301], [8.753, 5.523, 7.702], [1.642, 5.239, 5.289], [2.889, 1.444, 11.62], [5.622, 3.816, 6.024], [9.032, 7.354, 5.868], [8.516, 5.862, 6.138], [7.837, 0.43, 11.468], [4.952, 2.414, 6.373], [0.039, 0.833, 11.204], [9.152, 8.893, 6.296], [4.192, 6.049, 5.867], [2.104, 0.169, 5.223], [2.278, 7.878, 5.182], [9.487, 4.816, 5.277], [2.868, 1.789, 10.001], [8.937, 7.152, 10.864], [5.515, 5.344, 6.54], [2.284, 7.912, 8.264], [5.284, 9.28, 10.268], [2.138, 6.531, 7.442], [2.01, 1.713, 7.411], [8.947, 10.359, 8.88], [1.544, 7.465, 11.338], [9.779, 5.867, 10.97], [8.888, 3.137, 10.782], [3.814, 0.082, 8.291], [1.738, 9.137, 7.367], [0.004, 5.22, 9.608], [9.316, 0.251, 12.137], [5.707, 5.452, 10.768], [4.916, 8.424, 12.853], [5.153, 9.688, 11.851], [0.465, 4.179, 5.702], [3.65, 2.209, 5.425], [4.479, 5.731, 13.555], [7.382, 10.296, 22.774], [2.134, 3.284, 22.791], [7.739, 8.577, 18.714], [2.134, 10.289, 22.779], [4.577, 6.781, 22.84], [2.404, 8.563, 18.659], [6.006, 3.285, 21.3], [9.821, 3.288, 22.837], [7.381, 3.292, 22.767], [0.761, 10.29, 21.307], [9.823, 6.792, 22.831], [3.584, 3.481, 18.484], [9.058, 8.514, 17.047], [1.058, 10.277, 19.065], [8.82, 3.322, 18.905], [5.226, 3.114, 17.262], [7.687, 5.028, 18.706], [2.134, 6.792, 22.79], [4.577, 3.279, 22.835], [0.763, 3.291, 21.316], [2.408, 5.08, 18.798], [1.188, 5.174, 17.229], [10.146, 5.039, 21.022], [5.016, 10.315, 17.657], [2.17, 8.537, 20.827], [3.893, 1.446, 17.095], [3.56, 10.323, 19.05], [6.4, 1.437, 17.148], [7.418, 8.539, 20.822], [10.229, 6.837, 17.428], [10.145, 8.541, 21.016], [1.005, 6.845, 19.166], [2.173, 5.042, 20.834], [8.676, 8.54, 22.404], [3.426, 1.532, 22.412], [7.762, 1.559, 18.689], [3.881, 8.66, 17.161], [7.42, 5.047, 20.818], [2.448, 1.577, 18.648], [4.577, 10.282, 22.838], [8.789, 6.794, 18.924], [9.823, 10.29, 22.83], [8.673, 1.54, 22.401], [7.417, 1.54, 20.816], [6.073, 5.02, 17.502], [6.267, 6.942, 19.142], [10.145, 1.543, 21.017], [4.89, 1.533, 21.016], [6.297, 10.301, 19.215], [6.272, 3.135, 19.122], [4.895, 5.036, 21.025], [3.426, 8.531, 22.413], [1.066, 3.307, 19.131], [5.142, 6.977, 17.409], [8.673, 5.039, 22.404], [10.299, 10.348, 17.282], [6.007, 10.285, 21.305], [1.142, 1.576, 17.167], [9.136, 1.606, 17.095], [6.37, 8.704, 17.188], [2.17, 1.544, 20.828], [4.894, 8.533, 21.022], [0.014, 6.671, 15.254], [7.383, 6.791, 22.783], [8.832, 10.299, 18.861], [0.764, 6.79, 21.313], [6.012, 6.786, 21.31], [3.429, 5.033, 22.418], [10.315, 3.273, 17.335], [2.739, 7.424, 14.273], [1.124, 8.484, 17.094], [0.281, 3.638, 15.329], [1.723, 4.063, 10.912], [9.047, 5.059, 17.098], [8.839, 4.876, 14.824], [6.961, 7.271, 10.139], [4.965, 3.882, 12.344], [0.023, 10.285, 15.29], [0.923, 1.668, 14.536], [0.854, 8.54, 14.477], [2.973, 2.755, 12.476], [3.561, 6.713, 18.746], [7.431, 8.39, 15.284], [5.445, 3.817, 15.212], [1.689, 5.279, 15.128], [6.005, 6.61, 15.457]]}, "structure_after_r2SCAN": {"cell_angstrom": [10.5, 10.5, 28.0], "elements": "Si O O Si O O O O O O O O O O Si O O O O Si O Si O Si O O O Si O O Si O Si Si O O O O O Si O O Si Si Si Si Si O O O O O O Si Si O O O Si Si Si Si O O O O O O Si Si O O O O Hf O O Hf Hf O O Hf O O O O O Hf Hf O O Hf Hf O O Hf O O O O O Hf O O O Hf Hf Hf O O Hf O O O Hf O O O O O O O O Hf O Hf Hf Hf Hf O O O O O O O O Hf Hf Hf Hf O O O Na O Na Na Na O Na Dy O O Na O Dy O", "tags": "10011111001101001000000010101101100110010001010000011001001111001111100122122122222111111222112121112121222112121222112211221121211122121222111111111111111111", "positions_angstrom": [[4.652, 5.003, 9.523], [6.033, 1.217, 6.197], [3.886, 8.082, 8.513], [5.142, 5.915, 14.886], [1.571, 0.688, 11.874], [9.011, 4.574, 11.608], [10.336, 0.384, 9.64], [3.159, 4.693, 9.429], [4.447, 2.524, 7.923], [1.002, 2.716, 5.16], [4.133, 0.454, 11.961], [7.794, 2.128, 11.234], [8.086, 0.843, 7.883], [1.448, 7.859, 9.635], [3.244, 1.565, 8.453], [6.092, 9.52, 7.729], [0.731, 6.189, 11.737], [9.304, 9.105, 7.932], [6.905, 5.936, 5.925], [1.547, 9.244, 5.764], [5.449, 5.414, 8.176], [9.769, 4.477, 8.393], [0.288, 3.91, 7.292], [2.596, 6.413, 5.887], [6.686, 10.474, 12.327], [10.462, 9.365, 5.485], [7.936, 10.139, 10.106], [6.982, 0.121, 6.899], [3.063, 7.34, 11.534], [3.967, 6.034, 16.038], [2.14, 1.703, 5.775], [10.42, 2.472, 11.156], [3.847, 7.536, 12.932], [4.805, 9.402, 8.7], [7.857, 9.764, 5.831], [8.897, 3.344, 9.184], [0.817, 8.773, 12.086], [8.753, 5.523, 7.702], [1.642, 5.239, 5.289], [2.954, 1.531, 11.609], [5.622, 3.816, 6.024], [9.032, 7.354, 5.868], [8.516, 5.862, 6.138], [7.938, 0.51, 11.47], [4.952, 2.414, 6.373], [0.126, 0.836, 11.2], [9.152, 8.893, 6.296], [4.192, 6.049, 5.867], [2.104, 0.169, 5.223], [2.278, 7.878, 5.182], [9.487, 4.816, 5.277], [2.901, 1.834, 9.994], [8.847, 7.133, 10.862], [5.515, 5.344, 6.54], [2.284, 7.912, 8.264], [5.346, 9.414, 10.221], [2.138, 6.531, 7.442], [2.01, 1.713, 7.411], [8.978, 10.372, 8.879], [1.468, 7.617, 11.248], [9.788, 5.912, 10.944], [8.983, 3.166, 10.8], [3.814, 0.082, 8.291], [1.738, 9.137, 7.367], [0.004, 5.259, 9.589], [9.398, 0.292, 12.148], [5.587, 5.098, 10.762], [5.12, 8.5, 12.617], [5.275, 9.858, 11.777], [0.465, 4.179, 5.702], [3.65, 2.209, 5.425], [4.295, 6.031, 13.43], [7.732, 11.068, 22.379], [2.485, 4.057, 22.396], [8.049, 9.337, 18.309], [2.485, 11.062, 22.384], [4.928, 7.554, 22.445], [2.715, 9.317, 18.266], [6.357, 4.057, 20.905], [10.172, 4.061, 22.442], [7.732, 4.064, 22.372], [1.112, 11.062, 20.912], [10.174, 7.564, 22.436], [3.918, 4.179, 18.238], [9.36, 9.265, 16.648], [1.394, 11.037, 18.67], [9.145, 4.078, 18.549], [5.51, 3.842, 16.969], [7.991, 5.779, 18.319], [2.484, 7.564, 22.395], [4.928, 4.052, 22.44], [1.114, 4.064, 20.921], [2.757, 5.823, 18.392], [1.432, 5.899, 16.898], [10.497, 5.812, 20.627], [5.327, 11.056, 17.256], [2.521, 9.31, 20.433], [4.19, 2.199, 16.712], [3.898, 11.069, 18.656], [6.7, 2.192, 16.79], [7.769, 9.312, 20.428], [10.521, 7.579, 17.088], [10.495, 9.313, 20.621], [1.351, 7.607, 18.774], [2.524, 5.814, 20.44], [9.027, 9.312, 22.01], [3.776, 2.305, 22.018], [8.086, 2.306, 18.307], [4.175, 9.401, 16.766], [7.77, 5.82, 20.424], [2.772, 2.324, 18.282], [4.928, 11.054, 22.443], [9.102, 7.556, 18.558], [10.174, 11.062, 22.436], [9.024, 2.312, 22.007], [7.768, 2.313, 20.421], [6.392, 5.774, 17.08], [6.595, 7.691, 18.74], [10.496, 2.315, 20.623], [5.241, 2.305, 20.621], [6.626, 11.04, 18.804], [6.622, 3.925, 18.741], [5.246, 5.808, 20.63], [3.776, 9.304, 22.018], [1.398, 4.071, 18.754], [5.434, 7.721, 17.054], [9.024, 5.812, 22.01], [10.611, 11.12, 16.917], [6.358, 11.058, 20.91], [1.456, 2.348, 16.804], [9.438, 2.363, 16.731], [6.67, 9.412, 16.765], [2.52, 2.317, 20.433], [5.244, 9.306, 20.627], [0.222, 7.361, 14.95], [7.734, 7.563, 22.389], [9.157, 11.047, 18.478], [1.115, 7.563, 20.918], [6.363, 7.558, 20.915], [3.78, 5.805, 22.023], [10.612, 4.028, 17.01], [2.883, 8.067, 14.075], [1.417, 9.224, 16.7], [0.554, 4.327, 14.984], [1.766, 4.164, 10.959], [9.319, 5.802, 16.728], [9.142, 5.481, 14.464], [6.746, 7.039, 10.551], [5.064, 3.916, 12.642], [0.35, 11.086, 14.945], [1.522, 2.395, 14.41], [1.018, 9.238, 14.23], [3.033, 2.84, 12.468], [3.891, 7.482, 18.386], [7.729, 8.907, 14.876], [5.697, 4.405, 14.897], [1.891, 5.963, 14.816], [6.024, 7.26, 15.01]]}, "notes_on_the_results": {"known_limit": "Where our DFT code holds a lanthanide's 4f shell in the core, it uses pslibrary's PAW files with an added f projector. That projector was set by agreement with VASP, so a repeat in VASP isn't wholly independent. "}, "run_times": ["melt and quench of 2 cells with the learned potential PET-MAD, 64 runs (158 atoms): 2,603 to 5,170 s each on 4 vCPUs (AMD EPYC, Intel Xeon).", "r²SCAN relaxation in our DFT code, 127 runs (158 atoms): 119 to 779 s each on 16 vCPUs (AMD EPYC, Intel Xeon).", "HSE06 single point in our DFT code, 4 runs (158 atoms): 431 to 1,361 s each on 16 vCPUs (AMD EPYC, Intel Xeon)."]}